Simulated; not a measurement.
{"formula": "MgV2Ni9", "space_group": "P4/mmm", "property": "optical response and colour of a metal", "method": {"name": "r²SCAN", "program": "dft", "known_error": "In our tests on 21 metals, its reflectance near 633 nm missed the measured one by 4 percentage points in the median, but by 19 to 28 in copper, TiN and AuAl₂, and in an earlier test by 38 in VN."}, "notes": ["The spectrum is that of independent particles, without local fields or spin–orbit coupling. The free electrons' damping isn't calculated, but taken as 0.1 eV. The transitions between bands are smeared by 0.1 eV, and their lifetimes, which would smooth peaks and dips, are left out.", "A reflectance is a flat surface's at normal incidence, and the colour is that of its mirror reflection in daylight. They and ε are means over polarisations. The film is free-standing and has that mean ε, and the sunlight is AM1.5G. The sphere is far smaller than the wavelength, and a value for a range is a mean over photon energy.", "The lowest plasmon is taken as the first energy at which ε₁ rises through zero with an ε₂ under 2, or under 5 if that zero is sharp. The strongest peak of energy loss can lie far higher. Over 8 eV ε₁ often grazes zero, so the plasmon can be many eV wide, and another zero could have counted. Its energy hasn't been tested against measurement."], "values": {"unscreened_plasma_energy_of_free_electrons_eV": 1.98, "least_unscreened_plasma_energy_over_polarisations_eV": 1.7, "polarisation_of_plasmon_and_onset": "across c", "lowest_plasmon_eV": 11.31, "interband_onset_eV": null, "reflectance_percent": {"450 nm": 69, "550 nm": 70, "633 nm": 70, "650 nm": 70}, "permittivity_at_633_nm": {"ε1": -10, "ε2": 45}, "interband_ε2": {"0.5 eV": 35, "0.75 eV": 62, "1 eV": 60, "1.25 eV": 59, "1.5 eV": 55, "2 eV": 43, "3 eV": 16, "5 eV": 6.2}, "plasmonic_quality_−ε1/ε2_at_633_nm": 0.23, "colour_CIELAB": {"L*": 87, "a*": -1, "b*": 1, "C*": 1}, "sunlight_absorbed_by_an_opaque_piece_percent": 32, "daylight_through_a_10_nm_film_percent": 10, "width_of_hyperbolic_range_eV": 0.0, "absorption_of_a_small_sphere_in_water_um2_per_um3": {"400 to 700 nm": 8.8, "700 to 1350 nm": 2.1}, "mean_interband_ε2_from_800_to_2500_nm": 57}, "structure": {"cell": {"a": 3.543, "c": 10.615}, "sites": [["Mg", "1a", 0, 0, 0], ["V", "2g", 0, 0, 0.33], ["Ni", "1c", 0.5, 0.5, 0], ["Ni", "2e", 0, 0.5, 0.5], ["Ni", "2h", 0.5, 0.5, 0.3389], ["Ni", "4i", 0, 0.5, 0.1775]], "relaxed_in": "r²SCAN", "starting_structure": "a calculated one from the Alexandria database"}, "ground_state": {"method": "r²SCAN", "program": "dft", "energy_above_hull_meV_per_atom": 9, "magnetic_order": "none"}, "notes_on_the_results": {"notes": ["The free electrons' plasma energy is 1.98 eV (2.1 across c and 1.7 along c). The plasmon is given for light polarised across c, where the crystal conducts best. That polarisation's ε₁ first rises through zero at 0.21 eV, but with an ε₂ of 51 that is too damped to count as a plasmon. The lowest zero that is sharp, or has little loss, is the plasmon at 11.31 eV.", "Up to 8 eV, the mean ε₂ of the transitions between bands has a local peak of 61 at 0.9 eV. For light polarised across c, the ε₂ of the transitions between bands is already over 1 at 0.3 eV, the lowest energy that is looked at, so no onset is given. A clear window, in which it stays under 1 just above the plasmon, is looked for only where the plasmon lies under 5 eV.", "The absorption of a small sphere of it in water has no strong, clear peak between 0.5 and 5 eV, but rises to 86 μm² per μm³ by 5 eV. The sphere's plasmon needs ε₁ near −3.5 and a small ε₂.", "From 1.69 eV to 1.81 eV, ε₁ is negative for one polarisation and positive for another. But to count as hyperbolic it has to be larger in size than ε₂ in both, and no such range is 0.05 eV wide. Within that stretch it comes nearest at 1.75 eV, where ε is −7.9 + 61i across c and 7.7 + 63i along c."]}, "run_times": {"this_property": ["r²SCAN single point with independent-particle optics (12 atoms, 432 k-points, 201 bands, k·p interpolation between the k-points): 2.6 min on 4 vCPUs (AMD EPYC)."]}}